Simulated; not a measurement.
{"formula": "ZnZrNb2O8", "space_group": "P2", "property": "Raman spectrum", "method": {"name": "harmonic modes at Γ, from force constants, Born charges and Raman tensors by perturbation theory in r²SCAN, with Placzek's formula for a powder's areas at 532 nm and 300 K, off resonance", "program": "The DFT code, with our own scripts for the modes, their symmetries and their areas", "known_error": "In our tests on 40 insulators, half of 110 measured Raman lines were met within 1.4%, and nine in ten within 7%; the line of largest area was the one that is measured strongest in 8 of 10 crystals (whose spectra we took from memory), and no efficiency was set against a measured one."}, "notes": ["Strongest means of largest area. Widths aren't calculated, and a narrow line may stand taller.", "Only a few kinds of bond are examined in naming a mode's motion, so it may also stretch others.", "Stability away from Γ wasn't calculated.", "The remaining notes are on the crystal's structure and ground state.", "In a wide-gap oxide of Ti, V, Nb, Ta, Mo or W, the gap in r²SCAN is typically 0 to 15% below the measured edge of absorption, by our tests."], "caution": "Some of these results are doubtful; see the notes after them.", "values": {"lines_allowed_by_symmetry": 33, "strongest_line_cm-1": 832, "strongest_line_percent_of_area": 14, "strongest_line_efficiency_1e-9_per_cm_per_sr": 240, "total_efficiency_1e-9_per_cm_per_sr": 1700, "lines": [{"frequency_cm-1": 107, "symmetry": "B", "area_percent_of_strongest": 38, "kinetic_energy_and_motion": "Nb 47%, Zr 23%, Zn 19%"}, {"frequency_cm-1": 112, "symmetry": "A", "area_percent_of_strongest": 46, "kinetic_energy_and_motion": "Zn 53%, Nb 22%, Zr 17%"}, {"frequency_cm-1": 124, "symmetry": "B", "area_percent_of_strongest": 2, "kinetic_energy_and_motion": "O 45%, Zn 27%, Zr 19%"}, {"frequency_cm-1": 156, "symmetry": "B", "area_percent_of_strongest": 11, "kinetic_energy_and_motion": "Zn 37%, Zr 25%, Nb 21%"}, {"frequency_cm-1": 158, "symmetry": "A", "area_percent_of_strongest": 10, "kinetic_energy_and_motion": "Nb 29%, Zn 27%, Zr 22%"}, {"frequency_cm-1": 173, "symmetry": "B", "area_percent_of_strongest": 16, "kinetic_energy_and_motion": "Zn 45%, O 33%, Nb 17%"}, {"frequency_cm-1": 179, "symmetry": "B", "area_percent_of_strongest": 10, "kinetic_energy_and_motion": "O 74%"}, {"frequency_cm-1": 198, "symmetry": "B", "area_percent_of_strongest": 7, "kinetic_energy_and_motion": "O 56%, Nb 26%"}, {"frequency_cm-1": 218, "symmetry": "B", "area_percent_of_strongest": 4, "kinetic_energy_and_motion": "Nb 43%, O 37%"}, {"frequency_cm-1": 238, "symmetry": "A", "area_percent_of_strongest": 25, "kinetic_energy_and_motion": "O 60%, Nb 18%, Zr 18%"}, {"frequency_cm-1": 254, "symmetry": "B", "area_percent_of_strongest": 4, "kinetic_energy_and_motion": "O 66%, Nb 26%"}, {"frequency_cm-1": 273, "symmetry": "A", "area_percent_of_strongest": 21, "kinetic_energy_and_motion": "O 47%, Nb 40%"}, {"frequency_cm-1": 291, "symmetry": "A", "area_percent_of_strongest": 18, "kinetic_energy_and_motion": "O 87%"}, {"frequency_cm-1": 298, "symmetry": "B", "area_percent_of_strongest": 11, "kinetic_energy_and_motion": "O 87%"}, {"frequency_cm-1": 316, "symmetry": "B", "area_percent_of_strongest": 3, "kinetic_energy_and_motion": "O 50%, Nb 31%"}, {"frequency_cm-1": 329, "symmetry": "A", "area_percent_of_strongest": 6, "kinetic_energy_and_motion": "O 91%"}, {"frequency_cm-1": 341, "symmetry": "B", "area_percent_of_strongest": 9, "kinetic_energy_and_motion": "O 53%, Nb 26%, Zr 17%"}, {"frequency_cm-1": 359, "symmetry": "A", "area_percent_of_strongest": 27, "kinetic_energy_and_motion": "O 89%"}, {"frequency_cm-1": 386, "symmetry": "A", "area_percent_of_strongest": 48, "kinetic_energy_and_motion": "O 99%"}, {"frequency_cm-1": 393, "symmetry": "B", "area_percent_of_strongest": 17, "kinetic_energy_and_motion": "O 89%"}, {"frequency_cm-1": 430, "symmetry": "A", "area_percent_of_strongest": 15, "kinetic_energy_and_motion": "O 91%; stretches Nb–O"}, {"frequency_cm-1": 462, "symmetry": "B", "area_percent_of_strongest": 12, "kinetic_energy_and_motion": "O 91%"}, {"frequency_cm-1": 464, "symmetry": "B", "area_percent_of_strongest": 15, "kinetic_energy_and_motion": "O 93%; stretches Nb–O"}, {"frequency_cm-1": 482, "symmetry": "A", "area_percent_of_strongest": 76, "kinetic_energy_and_motion": "O 97%; stretches Nb–O"}, {"frequency_cm-1": 484, "symmetry": "B", "area_percent_of_strongest": 12, "kinetic_energy_and_motion": "O 83%, Nb 16%; stretches Nb–O"}, {"frequency_cm-1": 545, "symmetry": "A", "area_percent_of_strongest": 12, "kinetic_energy_and_motion": "O 94%"}, {"frequency_cm-1": 566, "symmetry": "B", "area_percent_of_strongest": 10, "kinetic_energy_and_motion": "O 84%; stretches Nb–O"}, {"frequency_cm-1": 579, "symmetry": "A", "area_percent_of_strongest": 56, "kinetic_energy_and_motion": "O 98%; stretches Nb–O"}, {"frequency_cm-1": 619, "symmetry": "A", "area_percent_of_strongest": 31, "kinetic_energy_and_motion": "O 92%; stretches Nb–O"}, {"frequency_cm-1": 625, "symmetry": "B", "area_percent_of_strongest": 35, "kinetic_energy_and_motion": "O 91%; stretches Nb–O"}, {"frequency_cm-1": 654, "symmetry": "B", "area_percent_of_strongest": 13, "kinetic_energy_and_motion": "O 85%; stretches Nb–O"}, {"frequency_cm-1": 761, "symmetry": "A", "area_percent_of_strongest": 6, "kinetic_energy_and_motion": "O 100%; stretches Nb–O"}, {"frequency_cm-1": 832, "symmetry": "A", "area_percent_of_strongest": 100, "kinetic_energy_and_motion": "O 97%; stretches Nb–O"}], "optical_modes_by_where_symmetry_allows_them": {"Raman and infrared": "15A + 18B"}, "mean_electronic_permittivity": 5.13}, "structure": {"cell": {"a": 4.822, "b": 5.733, "c": 5.06, "beta": 91.12}, "sites": [["Zn", "1a", 0, 0, 0], ["Zr", "1b", 0, 0.3766, 0.5], ["Nb", "1c", 0.5, 0.5244, 0], ["Nb", "1d", 0.5, 0.8899, 0.5], ["O", "2e", 0.233, 0.0843, 0.3406], ["O", "2e", 0.2424, 0.3191, 0.838], ["O", "2e", 0.2771, 0.5901, 0.3168], ["O", "2e", 0.285, 0.8039, 0.8114]], "relaxed_in": "r²SCAN", "starting_structure": "a calculated one from the Materials Project"}, "ground_state": {"method": "r²SCAN", "program": "dft", "energy_above_hull_meV_per_atom": 17, "magnetic_order": "none"}, "notes_on_the_results": {"notes": ["The line at 482 cm⁻¹ is 76% as strong as the strongest, so the calculation's error could make them change places.", "In the vibration at 832 cm⁻¹, with the largest move of an atom taken as 0.1 Å, the first-order changes of length include +0.01 to +0.10 Å for Nb–O (1.87 to 2.22 Å long, and changing most at 1.89), −0.05 to −0.03 Å for Zn–O (2.03 to 2.33 Å long, and changing most at 2.33) and −0.08 to −0.07 Å for Zr–O (2.05 to 2.18 Å long).", "For the three strongest lines, the sites with at least 15% of the kinetic energy are: O2 (37%), O1 (31%) and O3 (24%) in the A line at 832 cm⁻¹; O3 (72%) and O1 (17%) in the A line at 482 cm⁻¹; O4 (40%), O2 (23%) and O3 (23%) in the A line at 579 cm⁻¹. An element's sites are numbered in the structure's order.", "Polar modes are given at their transverse frequencies, with only the Raman area that is scattered within about 15 cm⁻¹ of those. Their longitudinal and oblique waves scatter at other frequencies, up to 840 cm⁻¹, and are left out of the lines, the total and the shares."]}, "run_times": {"this_property": ["r²SCAN DFPT Γ-point phonons, permittivity and Born charges with their ground state (12 atoms, 72 k-points, further k-points of its own for the field's response): 29 s on 16 vCPUs (AMD EPYC).", "r²SCAN DFPT Raman tensors and χ⁽²⁾ with their ground state (12 atoms, 36 k-points, 4×4×4 k-mesh for the density and further k-points of its own for the field's response): 35 s on 16 vCPUs (AMD EPYC).", "Together these used 17 vCPU-minutes."]}}